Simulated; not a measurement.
{"formula": "InAs", "space_group": "F-43m", "property": "a dopant's or impurity's charge states, levels and formation energy", "of": {"defect": "Si on As's site"}, "series": ["Guests on As's site in InAs (F-43m)", "Si on As's site in different crystals"], "results": {"r²SCAN+rVV10": {"method": {"name": "r²SCAN+rVV10 supercell at one k-point, searched from several starting structures in PBEsol, corrected for its size, and set against HSE06's band edges, with the energies of the states that are stable or nearly so from a larger supercell of 128 atoms at four k-points", "program": "VASP 6.6.1 for the supercells and the alignment of the band edges, and our DFT code for the host's permittivities, gap in HSE06 and competing phases, with our own scripts for the search, the relaxations and the size correction", "known_error": "As it's run here, 23 levels of single acceptors were 0.20 eV from measured ones on average, or 48% of their mean depth, and mostly too deep. It gave no value for 1 more, which may be the harder ones. For impurities of all sorts it missed our pass mark in Ge, since it lacked over a fifth of the levels and it often mistook the change from one guest to another: 29 levels were 24% of the gap off on average, and mostly too high. The tests of the method as it's run here weren't blind: the calculation, and our rules for which values count, were refined after results on those cases had been seen, though nothing was fitted to them. With earlier builds and no larger supercell, a blind test missed our pass mark on 15 acceptors, whose depths were 0.20 eV from measured ones on average (75% of the mean depth), and mostly too large. Formation energies were checked only for 8 interstitial 3d metals in Si, and were 0.43 eV (16%) from measured ones on average, and mostly too low.", "formation_energies": "They are VASP's, all shifted by under 0.01 eV, which is our DFT code's difference from it on single points at a charge of −1, each with its own elements. That is because VASP's PAW files here are lighter."}, "values": {"host_band_gap_in_HSE06_eV": 0.43, "stable_charges": [0, -1], "transition_levels": [{"charges": "0/-1", "rests_on": "a hydrogen-like model with r²SCAN's band mass", "above_valence_band_eV": 0.02, "below_conduction_band_eV": 0.4, "kind": "shallow acceptor"}], "formation_energy_with_fermi_level_at_valence_band_top_eV": {"+1": 1.91, "0": 1.28, "-1": 1.3}, "formation_energy_with_fermi_level_in_mid_gap_eV": 1.09, "growth_for_these_energies": {"favours_the_defect": "most", "chemical_potentials_from_elements_at_0_K_eV": {"Si": 0.0, "As": -0.72}, "in_equilibrium_with": ["elemental In", "elemental Si"]}}, "bader_charges": {"method": "Bader's partition of r²SCAN+rVV10's density in our DFT code, on VASP's structures and spins, in units of e. They are usually much smaller than formal charges.", "by_the_cell's_charge": {"−1": {"guest": -0.44, "atom_that_it_replaces": -0.84, "nearest_neighbours": [{"element": "In", "count": 4, "mean_charge": 0.68, "in_the_perfect_crystal": 0.84}]}}}, "second_code": {"method": "Our DFT code repeated the stable states in r²SCAN+rVV10 as single points on VASP's structures and spins, with its own PAW files and its own energies of the elements. It then searched each for a lower electronic state, with the spin free and the atoms held. The structures, the band edges, any change in a larger supercell and any hydrogen-like estimate are taken from the first calculation, so those aren't checked.", "formation_energy_from_the_elements_in_mid_gap": {"VASP_eV": 1.81, "dft_eV": 1.81, "difference_as_percent": 0.2}, "search_by_charge": {"−1": "It found no state more than 0.05 eV lower."}}}, "HSE06": {"method": {"name": "HSE06 supercell at one k-point, with the atoms relaxed from where r²SCAN+rVV10 left them after a search in PBEsol, and corrected for its size, with r²SCAN+rVV10's changes of energy in a larger supercell of 128 atoms at four k-points", "program": "Our DFT code, after the semilocal runs in VASP 6.6.1, with our own scripts for the search, the relaxations and the size correction", "known_error": "As it's run here, 22 levels of single acceptors were 0.12 eV from measured ones on average, or 29% of their mean depth. It gave no value for 2 more, which may be the harder ones. For impurities of all sorts it missed our pass mark in Ge, since it lacked over a fifth of the levels and it often mistook the change from one guest to another: 30 levels were 24% of the gap off on average, and mostly too high. The tests of the method as it's run here weren't blind: the calculation, and our rules for which values count, were refined after results on those cases had been seen, though nothing was fitted to them."}, "values": {"host_band_gap_eV": 0.43, "stable_charges": [0, -1], "transition_levels": [{"charges": "0/-1", "above_valence_band_eV": 0.18, "below_conduction_band_eV": 0.25, "doubt": "Its hole may be widely spread, which in so small a cell makes it too deep"}]}}, "DD-RSH-CAM": {"method": {"name": "DD-RSH-CAM supercell at one k-point, with the atoms relaxed from where r²SCAN+rVV10 left them after a search in PBEsol, and corrected for its size, with r²SCAN+rVV10's changes of energy in a larger supercell of 128 atoms at four k-points", "program": "Our DFT code, after the semilocal runs in VASP 6.6.1, with our own scripts for the search, the relaxations and the size correction", "known_error": "As it's run here, 20 levels of single acceptors were 0.53 eV from measured ones on average, or 122% of their mean depth, and mostly too deep. We count that as a miss. It gave no value for 4 more, which may be the harder ones. For impurities of all sorts it missed our pass mark in Ge, since it lacked over a fifth of the levels and it often mistook the change from one guest to another: 30 levels were 23% of the gap off on average, and mostly too high. The tests of the method as it's run here weren't blind: the calculation, and our rules for which values count, were refined after results on those cases had been seen, though nothing was fitted to them."}, "values": {"host_band_gap_eV": 0.53, "stable_charges": [0, -1], "transition_levels": [{"charges": "0/-1", "above_valence_band_eV": 0.25, "below_conduction_band_eV": 0.28, "doubt": "Its hole may be widely spread, which in so small a cell makes it too deep"}]}}}, "formation_energy_from_the_elements_in_mid_gap": {"about": "The guest comes from its element at 0 K, and any atom that it replaces returns to its own, so no compound limits their chemical potentials. The Fermi level is in the middle of HSE06's gap, and each method has its own lowest charge there. The elements have r²SCAN's structures and magnetic orders in each method, but for weak moments and moves worth under 0.05 eV, and any change that r²SCAN found in a larger supercell is added in each. Unless it's noted otherwise, the r²SCAN and rev-vdW-DF2 values are VASP's, shifted by our DFT code's difference from it on single points in r²SCAN. The HSE06 value comes from the same code and supercells as its levels, with no dispersion forces. The rev-vdW-DF2 value comes from single points in VASP on r²SCAN's structures and spins, at each charge within 0.5 eV of the lowest in r²SCAN. HSE06's and rev-vdW-DF2's formation energies haven't been checked against measurements.", "r²SCAN+rVV10": {"program": "VASP, shifted towards our DFT code", "charge": -1, "energy_eV": 1.81}, "HSE06": {"program": "our DFT code", "charge": -1, "energy_eV": 1.86, "by_charge_with_fermi_level_at_valence_band_top_eV": {"0": 1.89, "−1": 2.08}}, "rev-vdW-DF2": {"program": "VASP, shifted towards our DFT code", "charge": -1, "energy_eV": 1.6}, "agreement": {"on_the_sign": "they agree", "spread_eV": 0.26, "spread_as_percent_of_the_mean_size": 15}}, "explaining_quantities": {"about": "These are for the first supercell, and the charges that came out stable, except those whose energy is only an estimate. Each functional relaxes from the last one's structure, and stops once it's predicted to gain under 8 meV more (16 in r²SCAN, after its first step), so distances may be a few hundredths of an Å off its own minimum, or still the last one's. One k-point can split bonds that should be equal, by as much as 6% for a soft centre in a narrow gap, and so a splitting of that size doesn't show a real distortion. A guest's move off its site may be false too. Orbitals are Kohn–Sham ones at the supercell's one k-point, which misses the band edges, and count from that functional's own valence-band top with no correction for the cell's charge, so they aren't transition levels. The nearest atoms needn't all be bonded.", "host_band_edges_on_r²SCAN+rVV10's_structure_with_the_mean_potentials_aligned": {"r²SCAN+rVV10": {"valence_band_top_eV": 0.0, "conduction_band_bottom_eV": 0.13}, "HSE06": {"conduction_band_bottom_eV": 0.26}}, "host_static_permittivity_in_HSE06_principal_values": [14.7, 14.7, 14.7], "r²SCAN+rVV10": {"moments_and_shares": "within VASP's atomic spheres", "nearest_atoms_of_the_replaced_atom_Å": {"In": [2.63, 2.63, 2.64, 2.64]}, "by_charge": {"-1": {"no_atom_moved_in_this_functional": true, "nearest_atoms_Å": {"In": [2.54, 2.54, 2.55, 2.55]}, "guest_off_its_site_Å": 0.04, "largest_move_of_a_host_atom_Å": 0.12, "the_cell's_moment_μB": 0, "highest_filled_orbital": {"eV": 0.04, "percent_on_the_guest": 6}, "lowest_empty_orbital": {"eV": 1.6, "percent_on_the_guest": 1}}}}, "HSE06": {"moments_and_shares": "Hirshfeld's and Voronoi's, in our DFT code", "nearest_atoms_of_the_replaced_atom_Å": {"In": [2.63, 2.63, 2.64, 2.64]}, "by_charge": {"0": {"nearest_atoms_Å": {"In": [2.55, 2.55, 2.59, 2.59]}, "guest_off_its_site_Å": 0.0, "largest_move_of_a_host_atom_Å": 0.09, "the_cell's_moment_μB": 1, "moment_on_the_guest_μB": 0.13, "highest_filled_orbital": {"eV": -0.08, "percent_on_the_guest": 6}, "lowest_empty_orbital": {"eV": 0.24, "percent_on_the_guest": 12}}, "-1": {"no_atom_moved_in_this_functional": true, "nearest_atoms_Å": {"In": [2.54, 2.54, 2.55, 2.55]}, "guest_off_its_site_Å": 0.04, "largest_move_of_a_host_atom_Å": 0.12, "the_cell's_moment_μB": 0, "highest_filled_orbital": {"eV": -0.03, "percent_on_the_guest": 8}, "lowest_empty_orbital": {"eV": 2.0, "percent_on_the_guest": 1}}}}, "DD-RSH-CAM": {"moments_and_shares": "Hirshfeld's and Voronoi's, in our DFT code", "nearest_atoms_of_the_replaced_atom_Å": {"In": [2.63, 2.63, 2.64, 2.64]}, "by_charge": {"0": {"nearest_atoms_Å": {"In": [2.55, 2.55, 2.59, 2.59]}, "guest_off_its_site_Å": 0.01, "largest_move_of_a_host_atom_Å": 0.09, "the_cell's_moment_μB": 1, "moment_on_the_guest_μB": 0.12, "highest_filled_orbital": {"eV": -0.07, "percent_on_the_guest": 7}, "lowest_empty_orbital": {"eV": 0.35, "percent_on_the_guest": 12}}, "-1": {"no_atom_moved_in_this_functional": true, "nearest_atoms_Å": {"In": [2.54, 2.54, 2.55, 2.55]}, "guest_off_its_site_Å": 0.04, "largest_move_of_a_host_atom_Å": 0.12, "the_cell's_moment_μB": 0, "highest_filled_orbital": {"eV": 0.0, "percent_on_the_guest": 9}, "lowest_empty_orbital": {"eV": 2.08, "percent_on_the_guest": 1}}}}}, "structure": {"host": {"relaxed_in": "r²SCAN+rVV10", "relaxed_by": "our DFT code", "cell": {"a": 6.082}, "sites": [["In", "4a", 0, 0, 0], ["As", "4c", 0.25, 0.25, 0.25]], "starting_structure": "a measured one from the Crystallography Open Database"}, "defect_in_r²SCAN+rVV10": {"supercell_vectors_Å": [[9.123, 0.0, -9.123], [0.0, 9.123, -9.123], [9.123, 9.123, 0.0]], "the_16_nearest_atoms_from_the_guest_by_charge_Å": {"-1": [["In", 1.49, 1.44, -1.47], ["In", -1.48, 1.44, 1.49], ["In", 1.46, -1.48, 1.47], ["In", -1.47, -1.51, -1.43], ["As", -3.03, -0.05, -3.0], ["As", 3.04, 3.0, 0.0], ["As", 0.04, 3.02, -3.02], ["As", -3.03, 3.02, 0.05], ["As", -0.02, 3.0, 3.05], ["As", -0.01, -3.07, -3.01], ["As", 3.03, -0.05, 3.05], ["As", 3.06, -0.02, -3.02], ["As", -3.04, -0.02, 3.05], ["As", 3.05, -3.05, 0.04], ["As", 0.01, -3.05, 3.05], ["As", -3.04, -3.07, 0.01]]}}}, "notes": {"on all the methods": ["Charges from +1 to −1 were calculated, in a supercell of 54 atoms whose images lie 12.9 Å apart. There, at one mean-value k-point, away from Γ, VASP relaxed 15 defect structures with PBEsol, and then, with r²SCAN+rVV10, the best at each charge that the defect held. A relaxation stops, often at its first step in the second functional, once it is predicted to gain under 4 meV more in the first or 8 meV in the second (16 after its first step), and that gain is counted. One that runs out of steps may have up to 50 meV left. The size correction (after Kumagai and Oba) uses a static permittivity of 14.7, from our DFT code's perturbation theory with HSE06. Of the structures in PBEsol, 4 began from random distortions, at a charge of −1. Where PBEsol left other forms near the best there, the lowest few were relaxed in r²SCAN+rVV10 too. Last, one in PBEsol began from the best structure of a nearby charge. That stage found no clearly lower state that is counted.", "Only the nearest neighbours are listed, so longer bonds may be left out.", "Every value leaves out spin–orbit coupling, which in r²SCAN+rVV10 narrows the host's gap by 0.11 eV (80%).", "The host was relaxed with its symmetry kept. On a coarser k-mesh that both codes took, VASP's gap with the supercell's PAW files differs from our DFT code's in HSE06 by −0.006 eV (−1.5%), and in DD-RSH-CAM by −0.042 eV (−7.8%). The conduction-band bottom is set by our DFT code's gap, so depths below it from VASP's cells would change by as much against VASP's own.", "DD-RSH-CAM's share of exact exchange comes from the electronic permittivity in HSE06, since r²SCAN nearly closes the gap, and wasn't made self-consistent. Fitted to the screening in the random-phase approximation on r²SCAN's bands, its inverse range is 1.17 Å⁻¹.", "Spin–orbit coupling closes the host's gap in r²SCAN, or nearly does, and may invert its bands, so that gap's change may understate how far the edges move.", "The search can still miss a lower structure. In 91 settled defects of a random sample, twelve further random starting structures at each charge that they held lowered the least energy at some Fermi level by over 0.1 eV in 11, in r²SCAN's first supercell. The median of those falls was 0.4 eV (17% of the gap), and the largest 1.9 eV. Counting unstable charges too, 27 of 424 states fell by over 0.1 eV. This record's values include no such further random structures.", "To scale any error here, 0.1 eV is 23% of this crystal's gap in HSE06. The tests and other runs of ours that the methods' notes cite mostly used earlier builds of the programs."], "on r²SCAN+rVV10": ["Aligned by the mean electrostatic potential, HSE06's valence-band top lies 0.16 eV below r²SCAN+rVV10's, and its conduction-band bottom 0.14 eV above r²SCAN+rVV10's, whose gap is 0.13 eV with the supercell's settings. Unless it is said below, a deep level stays put while those edges move, so its depth changes by that edge's shift.", "With r²SCAN+rVV10, VASP also relaxed the states that are stable or nearly so in a larger supercell, of 128 atoms whose images lie 17.2 Å apart, and corrected them likewise. That changed their energies by −0.01 eV at −1. In that cell they and the perfect crystal were last relaxed with four k-points in place of one, which by itself changed their energies by up to 0.01 eV. The results include those changes, while the structures are the first cell's. Any other charge takes the change of the nearest one that was repeated. Counting from the valence-band top, the first cell alone gave (0/−1) shallow, about 0.023 eV from the valence-band top by a hydrogen-like model.", "The level (0/−1) is shallow: no deeper state of its hole was found by a search that began in PBEsol, and a hydrogen-like model with a calculated band mass of 0.37 free-electron masses binds it by roughly 0.023 eV. No positive state was found to be stable in the gap (though the crossing (+1/−1) lies only 0.30 eV inside the valence band).", "At a charge of −1, it has 4 In at 2.54 Å, where As had 4 In at 2.63 Å.", "At a charge of +1 it or the atoms near it can rearrange, but the best such structure that was found misses being stable by 0.63 eV where it comes nearest: it has 1 As at 2.55 Å and 4 In at 2.57 to 2.88 Å, where As had 4 In at 2.63 Å, and lies 0.8 Å off the site, and one As atom has moved 1.1 Å towards the defect's site.", "The chemical potentials rest on energies at 0 K in r²SCAN+rVV10, by our DFT code, of the elements, the host and any competing phases, each relaxed within its symmetry and searched for lower magnetic states in small cells. Those phases were picked from lists of known and predicted crystals by earlier calculations and learned potentials' estimates, so one may have been missed. Unmeasured cells that seem to be only the host with a little of the guest weren't counted."], "on HSE06": ["Our DFT code then relaxed the perfect cell and three of the defect's structures in HSE06, on the same lattice but without dispersion forces. The perfect cell's atoms hardly moved. The valence-band top is the perfect cell's highest level, moved by HSE06's step from its k-point to the true top, and the gap of 0.4 eV is HSE06's by our DFT code.", "A carrier is widely spread in the hybrid. In so small a cell such a hole's exchange with itself and the size correction tend to make its level too deep, and it may really be shallow.", "At each structure's end our DFT code searched for a lower electronic state, with the net spin free. The atoms were held in that search, so it can miss a state that is lower only once they have moved. For the states that count it found none more than 0.03 eV lower.", "With r²SCAN+rVV10, VASP also relaxed the states that are stable or nearly so in a larger supercell, of 128 atoms whose images lie 17.2 Å apart, and corrected them likewise. That changed their energies by −0.01 eV at −1. In that cell they and the perfect crystal were last relaxed with four k-points in place of one, which by itself changed their energies by up to 0.01 eV. HSE06 wasn't run in that cell, and its energies at those charges are given the same changes. Any other charge takes the change of the nearest one that was repeated.", "As the Fermi level rises through the gap, the defect's charge goes from 0 to −1. (0/−1) lies 0.18 eV above the valence-band top and 0.25 eV below the conduction-band bottom. No positive state was found to be stable in the gap.", "Counting from the valence-band top, the study from r²SCAN+rVV10's energies, in the same gap, has (0/−1) shallow, about 0.023 eV from the valence-band top by a hydrogen-like model.", "At a charge of −1, it has 4 In at 2.54 Å, where As had 4 In at 2.63 Å. At a charge of 0, with one unpaired electron, it has 4 In at 2.55 to 2.59 Å, where As had 4 In at 2.63 Å.", "At a charge of +1 it can rearrange, but the best such structure that was found misses being stable by 0.72 eV where it comes nearest: it has 1 As at 2.54 Å and 4 In at 2.57 to 2.89 Å, where As had 4 In at 2.63 Å, and lies 0.8 Å off the site, and one As atom has moved 1.1 Å towards the defect's site.", "The defect's own relaxation in HSE06 gained 0.01 eV at +1, 0.01 eV at 0 and 0.00 eV at −1. At a charge of 0 a carrier has a wide orbital, which in so small a cell gains up to 0.09 eV too much by exchange with itself, so it may be bound that much less.", "The following capture's numbers are only for information, and aren't settled, since a carrier has a wide orbital, which so small a cell confines. At a charge of 0 the defect can capture an electron from the conduction-band bottom, which frees 0.25 eV. The atoms then move, by 1.4 amu^½ Å in mass-weighted distance, and give 0.07 eV to phonons, so the emission peaks at 0.17 eV. Of that relaxation, 0.03 eV is the correction for the cell's size, mostly for the ions' polarisation beyond it. The motion and its forces are only those within the cell. They relax too little within the cell for the phonons' energy to be told from noise, but by a classical estimate the band is 0.14 eV wide at half its height at 300 K. As it came, that energy is 27 meV, for a Huang–Rhys factor of 2.7, which is only for information. The two states' parabolas cross 0.10 eV up, which is the classical barrier to capture without light. Any error in HSE06's gap passes into these energies."], "on DD-RSH-CAM": ["Our DFT code then relaxed the perfect cell and three of the defect's structures in DD-RSH-CAM, on the same lattice but without dispersion forces. The perfect cell's atoms hardly moved. The valence-band top is the perfect cell's highest level, moved by DD-RSH-CAM's step from its k-point to the true top, and the gap of 0.5 eV is DD-RSH-CAM's by our DFT code. DD-RSH-CAM's share of exact exchange falls from 100% at short range to 8% at long range, which is the inverse of the crystal's electronic permittivity, and is half way between at 0.4 Å.", "A carrier is widely spread in the hybrid. In so small a cell such a hole's exchange with itself and the size correction tend to make its level too deep, and it may really be shallow.", "At each structure's end our DFT code searched for a lower electronic state, with the net spin free. The atoms were held in that search, so it can miss a state that is lower only once they have moved. For the states that count it found none more than 0.03 eV lower.", "With r²SCAN+rVV10, VASP also relaxed the states that are stable or nearly so in a larger supercell, of 128 atoms whose images lie 17.2 Å apart, and corrected them likewise. That changed their energies by −0.01 eV at −1. In that cell they and the perfect crystal were last relaxed with four k-points in place of one, which by itself changed their energies by up to 0.01 eV. DD-RSH-CAM wasn't run in that cell, and its energies at those charges are given the same changes. Any other charge takes the change of the nearest one that was repeated.", "As the Fermi level rises through the gap, the defect's charge goes from 0 to −1. (0/−1) lies 0.25 eV above the valence-band top and 0.28 eV below the conduction-band bottom. No positive state was found to be stable in the gap.", "Counting from the valence-band top, the study from r²SCAN+rVV10's energies, in HSE06's gap of 0.4 eV, has (0/−1) shallow, about 0.023 eV from the valence-band top by a hydrogen-like model.", "At a charge of −1, it has 4 In at 2.54 Å, where As had 4 In at 2.63 Å. At a charge of 0, with one unpaired electron, it has 4 In at 2.55 to 2.59 Å, where As had 4 In at 2.63 Å.", "At a charge of +1 it can rearrange, but the best such structure that was found misses being stable by 0.68 eV where it comes nearest: it has 1 As at 2.55 Å and 4 In at 2.57 to 2.88 Å, where As had 4 In at 2.63 Å, and lies 0.8 Å off the site, and one As atom has moved 1.1 Å towards the defect's site.", "The defect's own relaxation in DD-RSH-CAM gained 0.00 eV at +1, 0.01 eV at 0 and 0.00 eV at −1. At a charge of 0 a carrier has a wide orbital, which in so small a cell gains up to 0.14 eV too much by exchange with itself, so it may be bound that much less.", "The following capture's numbers are only for information, and aren't settled, since a carrier has a wide orbital, which so small a cell confines. At a charge of 0 the defect can capture an electron from the conduction-band bottom, which frees 0.28 eV. The atoms then move, by 1.3 amu^½ Å in mass-weighted distance, and give 0.07 eV to phonons, so the emission peaks at 0.21 eV. Of that relaxation, 0.03 eV is the correction for the cell's size, mostly for the ions' polarisation beyond it. The motion and its forces are only those within the cell. They relax too little within the cell for the phonons' energy to be told from noise, but by a classical estimate the band is 0.14 eV wide at half its height at 300 K. As it came, that energy is 27 meV, for a Huang–Rhys factor of 2.6, which is only for information. The two states' parabolas cross 0.16 eV up, which is the classical barrier to capture without light. Any error in DD-RSH-CAM's gap passes into these energies."]}, "run_times": ["HSE06 single point, with a search for lower states, in our DFT code (54 atoms): 255 s on 8 vCPUs (AMD EPYC).", "HSE06 relaxation, with a search for lower states, in our DFT code (54 atoms): 146 s on 8 vCPUs (AMD EPYC).", "HSE06 band edges of the host in our DFT code (2 atoms): 5 s on 16 vCPUs (AMD EPYC).", "HSE06 relaxation, with a search for lower states, in our DFT code, 3 runs (54 atoms): 11 to 22 s each on one H200.", "DD-RSH-CAM single point, with a search for lower states, in our DFT code (54 atoms): 230 s on 8 vCPUs (AMD EPYC).", "DD-RSH-CAM relaxation, with a search for lower states, in our DFT code (54 atoms): 110 s on 8 vCPUs (AMD EPYC).", "DD-RSH-CAM band edges of the host in our DFT code (2 atoms): 8 s on 16 vCPUs (AMD EPYC).", "DD-RSH-CAM relaxation, with a search for lower states, in our DFT code, 3 runs (54 atoms): 17 to 35 s each on one H200.", "HSE06 single point, with a search for lower states, in our DFT code (54 atoms): 13 s on one H200.", "DD-RSH-CAM single point, with a search for lower states, in our DFT code (54 atoms): 11 s on one H200.", "HSE06 single point of a reference in our DFT code, 2 runs (2 atoms): 7 to 28 s each on 8 vCPUs (AMD EPYC).", "r²SCAN+rVV10 single point, with a search for lower states, in our DFT code, 2 runs (54 atoms): 43 to 44 s each on 8 vCPUs (AMD EPYC).", "r²SCAN+rVV10 single point of a reference in our DFT code, 2 runs (2 atoms): 3 to 8 s each on 8 vCPUs (AMD EPYC, Intel Xeon)."]}